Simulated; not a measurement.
{"formula": "Zn5SeS4", "space_group": "I-4m2", "property": "point defect", "of": {"defect": "S on Se's site"}, "method": {"name": "HSE06 supercell at one k-point, with the atoms held where r²SCAN left them after a search in PBEsol, and corrected for its size", "program": "VASP 6.6.1, with our DFT code for the band gap and the permittivities, and pydefect 0.10.1 for the correction", "known_error": "This sort of defect wasn't checked systematically, but donors' levels deeper than 0.1 eV were 0.3 eV from measured ones on average, and anion vacancies' 0.5 eV."}, "notes": ["VASP then ran HSE06 on one of the defect's structures and on the perfect cell, with the atoms held. Those are the states that were stable in r²SCAN or might become so, and the hybrid hasn't tested any other charge. The valence-band top is the perfect cell's highest level, moved by r²SCAN's step from its k-point to the true top, and the gap of 3.0 eV is HSE06's by our DFT code.", "An electron that might trap itself beside it wasn't sought. Only the nearest neighbours are listed, so longer bonds may be left out.", "The remaining notes are on the crystal's structure and ground state.", "The gap in r²SCAN is typically 20 to 30% too narrow, by our tests."], "caution": "Some of these results are doubtful; see the notes after them.", "values": {"host_band_gap_eV": 3.05, "stable_charges": [0], "transition_levels": []}, "structure": {"cell": {"a": 3.851, "c": 27.201}, "sites": [["Zn", "2a", 0, 0, 0], ["Zn", "4e", 0, 0, 0.1957], ["Zn", "4e", 0, 0, 0.4022], ["Se", "2c", 0, 0.5, 0.25], ["S", "4f", 0, 0.5, 0.0489], ["S", "4f", 0, 0.5, 0.6468]], "relaxed_in": "r²SCAN", "starting_structure": "a calculated one from the Materials Project"}, "ground_state": {"method": "r²SCAN", "program": "our DFT code", "energy_above_hull_meV_per_atom": 6, "magnetic_order": "none"}, "notes_on_the_results": {"notes": ["Charges from +2 to −2 were calculated, in a supercell of 90 atoms whose images lie 11.6 Å apart. There, at one mean-value k-point, away from Γ, VASP relaxed 16 defect structures with PBEsol, and then, with r²SCAN, the best at each charge that the defect held. A relaxation stops, often at its first step in the second functional, once it is predicted to gain under 4 meV more in the first or 8 meV in the second, and that gain is counted. One that runs out of steps may have up to 50 meV left. The size correction (after Kumagai and Oba) uses a static permittivity of 8.7.", "The defect is neutral at every Fermi level, with no level found in the gap. No positive state was found to be stable in the gap. No negative state was found to be stable in the gap.", "Counting from the valence-band top, the study from r²SCAN's energies, in the same gap, has no level in the gap.", "At a charge of 0, it has 4 Zn at 2.34 Å, where Se had 4 Zn at 2.43 Å.", "HSE06 often makes so wide a gap too narrow, by a few tenths of an eV or, in the widest, by over 2 eV, so levels may lie further from one edge or both than is given, and one just inside the true gap may be missed."]}, "run_times": {"this_property": ["Our DFT code, r²SCAN single point (10 atoms, 49 k-points): 9 s on 4 vCPUs (AMD EPYC).", "Our DFT code, HSE06 single point (10 atoms, 49 k-points): 41 s on 16 vCPUs (AMD EPYC).", "Our DFT code, r²SCAN single point with band energies (10 atoms, 144 k-points, bands at 4 k-points): 14 s on 4 vCPUs (AMD EPYC).", "Our DFT code, r²SCAN DFPT Γ-point phonons, permittivity and Born charges with their ground state (10 atoms, 81 k-points, further k-points of its own for the field's response): 33 s on 16 vCPUs (AMD EPYC).", "pydefect, finite-size charge corrections, 13 runs: 2 to 4 s each on 4 vCPUs, summing to 33 s.", "Its runs, timed or not, include those on the perfect crystal, and the semilocal search for the defect's structures."]}}